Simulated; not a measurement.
{"formula": "Bi2GeO5", "space_group": "Cmc2_1", "property": "doping limits", "method": {"name": "r²SCAN supercells of the charged native defects, at one k-point, corrected for their size, and set against HSE06's band edges, with the energies of some that come near setting a limit from a larger supercell of 144 atoms", "program": "VASP 6.6.1, with our DFT code for the band edges and the permittivity, and pydefect 0.10.1 for the correction", "known_error": "Where two crystals' limits differed by 0.75 eV or more, the one with the lower value had reached the higher measured carrier density in 26 of 26 p-type pairs, mostly against three oxides, and 36 of 47 n-type ones, and in wide gaps the limits can be too hopeful by 0.7 eV or more."}, "notes": ["The limits are from vacancies of Bi, Ge and O; interstitial Bi, Ge and O; the antisites O on Bi, O on Ge, Bi on O, Bi on Ge, Ge on O and Ge on Bi. Net charges are in brackets, with any spin. With its electrons paired, each is taken at its usual charges, or, if it has none, at growing charges of both signs, up to one that is too great for it, and beyond 4 only as far as its ions' full charges lead. Unpaired electrons are tried where one of those states has a level for them. A listed state needn't be the defect's stable one anywhere in the gap, and at a high charge may include carriers that the host traps beside it. The supercell has 64 atoms, and its images lie 9.9 Å apart. There, at one mean-value k-point, away from Γ, VASP relaxed 174 defect structures with PBEsol, and then, with r²SCAN, each defect's best at each charge that it held. A relaxation stops, often at its first step in the second functional, once it is predicted to gain under 4 meV more in the first or 8 meV in the second, and that gain is counted. One that runs out of steps may have up to 50 meV left. The size correction (after Kumagai and Oba) uses a static permittivity of 21 to 41 by axis.", "A limit is the Fermi level at which the first of these native defects costs nothing, and says nothing of whether a dopant dissolves or is shallow.", "The remaining notes are on the crystal's structure and ground state.", "With spin–orbit coupling a gap in r²SCAN is usually too narrow, so it needn't be nearer the real one than the gap without."], "caution": "Some of these results are doubtful; see the notes after them.", "structure": {"cell": {"a": 15.722, "b": 5.519, "c": 5.401}, "sites": [["Bi", "8b", 0.1684, 0.2193, 0], ["Ge", "4a", 0, 0.3138, 0.4578], ["O", "4a", 0, 0.4163, 0.7719], ["O", "8b", 0.0959, 0.1682, 0.4065], ["O", "8b", 0.2481, 0.0146, 0.7236]], "relaxed_in": "r²SCAN", "starting_structure": "a calculated one from the Materials Project"}, "values": {"host_band_gap_eV": 3.76, "p_type_limit_above_valence_band_eV": null, "n_type_limit_below_conduction_band_eV": 0.67, "growth_for_these_limits": "the best for each doping"}, "ground_state": {"method": "r²SCAN", "program": "our DFT code", "energy_above_hull_meV_per_atom": 9, "magnetic_order": "none"}, "notes_on_the_results": {"notes": ["Aligned by the mean electrostatic potential, HSE06's valence-band top lies 0.54 eV below r²SCAN's, and its conduction-band bottom 0.26 eV above r²SCAN's, whose gap is 2.97 eV with the supercell's settings. These values leave out spin–orbit coupling, which narrows the ground state's gap by 0.27 eV. The chemical potentials are bounded by the crystal's competing phases, calculated in our DFT code with r²SCAN at 0 K, and by O₂ at 1000 K and 1 bar, with free energies from CODATA and the NIST-JANAF tables. Any lower form of its own formula is ignored. These energies put the crystal 9 meV per atom above its competing phases of other formulas, which is within the functional's error, so it is taken as level with them, which narrows the chemical potentials' range or fixes them.", "With r²SCAN, VASP also relaxed the defects that come within 0.2 eV of setting the n-type limit in a larger supercell, of 144 atoms whose images lie 12.6 Å apart, and corrected them likewise. That changed their energies by 0.00 eV for interstitial O (2−). The results include those changes, while the structures and the other defects' energies are the first cell's. The first cell alone gave an n-type limit of 0.67 eV. In our tests, doubling the cell once more moved such defects' pinning levels by 0.03 eV on average, either way, and by 0.16 at most.", "p-type limit: not settled, since the whole cell rearranged around one form of Bi on O (5+), which might pin first. The structures that did settle put it at 1.23 eV or more, counted from the valence-band top into the gap. With the Fermi level at that value, the O vacancy (2+) costs nothing. This is with chemical potentials, counted from the elements at 0 K, of −1.62 eV for Bi, −3.59 eV for Ge and −1.10 eV for O, in equilibrium with O₂ gas at 1000 K and 1 bar, solid Bi₁₂GeO₂₀ from the Materials Project and solid Bi₄Ge₃O₁₂ from the Materials Project.", "In that growth, with the Fermi level at the valence-band top, the formation energies, in the order in which the donors would pin it, are −2.45 eV for the O vacancy (2+), −6.45 eV for Ge on O (6+), −3.86 eV for interstitial Ge (4+), −3.70 eV for interstitial Ge (5+, spin 1/2), −3.00 eV for Ge on O (5+, spin 1/2), −2.17 eV for Ge on O (4+), −2.65 eV for interstitial Bi (5+), −2.35 eV for Bi on O (5+), −1.36 eV for interstitial Bi (3+), −1.56 eV for Bi on O (4+, spin 1/2), 0.07 eV for Bi on O (3+), 0.43 eV for interstitial Ge (3+, spin 1/2), 0.25 eV for the O vacancy (+, spin 1/2), 0.83 eV for Ge on O (3+, spin 1/2), 2.23 eV for O on Ge (4+), 0.58 eV for Ge on Bi (+), 1.49 eV for interstitial Ge (2+), 0.76 eV for Bi on Ge (+), 2.67 eV for O on Ge (3+, spin 1/2), 2.19 eV for Bi on O (2+, spin 1/2), 3.12 eV for Ge on O (2+), 3.64 eV for O on Ge (2+), 4.12 eV for O on Ge (+, spin 1/2), 4.58 eV for Bi on O (+) and 5.55 eV for O on Bi (+). Where a defect costs more at a greater charge, by these energies it never takes that charge with the Fermi level in the gap. For O on Bi (3+) and a lower form of Bi on O (3+) there is only a rough estimate from PBEsol, by which each would pin the Fermi level later. Around the O vacancy (2+), its 4 nearest Bi (at first 2.17 to 2.57 Å away) move about 0.25 Å outwards.", "n-type limit: 0.67 eV, counted from the conduction-band bottom into the gap. With the Fermi level there, interstitial O (2−) costs nothing. This is with chemical potentials, counted from the elements at 0 K, of 0.00 eV for Bi, −1.43 eV for Ge and −2.18 eV for O, in equilibrium with elemental Bi, solid Bi₁₂GeO₂₀ from the Materials Project and solid Bi₄Ge₃O₁₂ from the Materials Project.", "In that growth, with the Fermi level at the conduction-band bottom, the formation energies, in the order in which the acceptors would pin it, are −1.33 eV for interstitial O (2−), −1.28 eV for the Bi vacancy (3−), −1.58 eV for the Ge vacancy (4−), −1.92 eV for O on Bi (5−), −0.34 eV for Bi on Ge (−), 0.77 eV for the Ge vacancy (3−, spin 1/2), 1.14 eV for O on Bi (4−, spin 1/2), 1.97 eV for O on Ge (4−), 2.59 eV for O on Bi (3−), 1.00 eV for Ge on Bi (−), 2.14 eV for the Bi vacancy (2−, spin 1/2), 1.33 eV for interstitial O (−, spin 1/2), 4.10 eV for O on Ge (3−, spin 1/2), 2.76 eV for Ge on O (2−), 4.46 eV for O on Ge (2−), 4.50 eV for O on Bi (2−, spin 1/2), 3.10 eV for Bi on O (−), 3.60 eV for Ge on O (−, spin 1/2), 6.06 eV for O on Ge (−, spin 1/2) and 6.20 eV for O on Bi (−). For a lower form of O on Ge (4−) there is only a rough estimate from PBEsol, by which it would pin the Fermi level later. Interstitial O (2−) has 2 Ge at 1.88 to 1.91 Å and 1 Bi at 2.50 Å, and one O atom has moved 0.7 Å away from it.", "HSE06 often falls short in a gap this wide. DD-RSH-CAM, a hybrid whose exact exchange follows the crystal's screening in r²SCAN, puts the band edges 4.7 eV apart, by our DFT code and without spin–orbit coupling. In oxides that is often 0.5 eV or more too wide. With its edges in place of HSE06's, the same defects would give an n-type limit of 0.99 eV. In our tests on four oxides and nitrides, published n-type limits lay within about 0.2 eV of DD-RSH-CAM's, and three p-type ones between the two hybrids'.", "Interstitial Bi (4+) is left out, since it doesn't hold that charge here, and takes electrons from the valence band or from distant atoms. O on Ge (6−), O on Ge (5−), Bi on O (3−), Bi on O (2−), Ge on O (4−) and Ge on O (3−) are left out, since each doesn't hold that charge here, and gives electrons to the conduction band or to distant atoms. Whether a defect holds a charge was tested only in PBEsol or r²SCAN, so a state that is left out might be held with the Fermi level between r²SCAN's band edge and HSE06's. A hole or an electron in a wide orbital that is made of a band's own states is taken to move with that band's edge from r²SCAN to HSE06. The formation energies above include that change, which is 0.54 eV for interstitial Ge (5+, spin 1/2), 0.54 eV for the Bi vacancy (2−, spin 1/2) and 0.54 eV for O on Bi (4−, spin 1/2).", "The remaining notes are on the crystal's structure and ground state.", "Learned potentials relaxed some other structures of this formula and put them higher, and DFT didn't calculate them, so one may still be lower.", "Without spin–orbit coupling, a wide gap in r²SCAN of an oxide of Bi is typically within about 10% of the measured edge of absorption."]}, "run_times": {"this_property": ["Our DFT code, r²SCAN single point (16 atoms, 36 k-points): 23 s on 4 vCPUs (Intel Xeon).", "Our DFT code, HSE06 single point with band energies (16 atoms, 24 k-points, bands at 2 k-points): 41 s on 16 vCPUs (AMD EPYC).", "Our DFT code, r²SCAN single point with band energies (16 atoms, 100 k-points, bands at 4 k-points): 21 s on 4 vCPUs (AMD EPYC).", "Our DFT code, r²SCAN DFPT Γ-point phonons, permittivity and Born charges with their ground state (16 atoms, 36 k-points, further k-points of its own for the field's response): 37 s on 16 vCPUs (AMD EPYC).", "Our DFT code, r²SCAN DFPT Γ-point phonons with their ground state (16 atoms, 200 k-points): 93 s on 16 vCPUs (AMD EPYC).", "pydefect, finite-size charge corrections, 221 runs: 1 to 3 s each on 4 vCPUs, summing to 7.9 min.", "Our DFT code, r²SCAN DFPT permittivity and Born charges with their ground state (16 atoms, 36 k-points, further k-points of its own for the field's response): 16 s on 16 vCPUs (AMD EPYC).", "Our DFT code, RPA@r²SCAN dielectric matrix at one q-point with its ground state (16 atoms, 4 k-points, 978 empty bands, 150 eV screening cutoff): 23 s on 16 vCPUs (AMD EPYC).", "Our DFT code, DD-RSH-CAM single point (16 atoms, 24 k-points): 42 s on 16 vCPUs (AMD EPYC).", "Our DFT code, DD-RSH-CAM's screened stand-in single point with band energies (16 atoms, 24 k-points, bands at 2 k-points): 55 s on 16 vCPUs (AMD EPYC).", "Its runs, timed or not, include those on the perfect crystal, and any on an element, but not those behind its hull of competing phases."]}}